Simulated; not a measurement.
{"property": "XPS core-level shifts at a defect", "host": "Hf₀.₅Zr₀.₅O₂ in hafnia's polar orthorhombic form, with Hf and Zr in alternate (001) planes", "formula": "HfZrO4", "space_group": "Pc", "defect": "Al on a site of Hf next to Al on a site of Zr", "symbol": "Al_Hf–Al_Zr(-2)", "charge": -2, "series": ["Core-level shifts of Al in Hf₀.₅Zr₀.₅O₂ in hafnia's polar orthorhombic form, with Hf and Zr in alternate (001) planes", "Core-level shifts of the host's atoms around a guest on a site of Hf next to Al on a site of Zr in Hf₀.₅Zr₀.₅O₂ in hafnia's polar orthorhombic form, with Hf and Zr in alternate (001) planes"], "method": "Every value is calculated by DFT, and not measured, in the plane-wave PAW program VASP 6.6.1. The cell has 144 sites, on a lattice from r²SCAN in our DFT code, with one mean-value k-point, a cutoff of 410 eV and the PAW files Al_GW, Hf_sv_GW, O and Zr_sv. The start is the lowest state of this charge in an earlier search of many sites, shapes and spins, in r²SCAN and HSE06. Its relaxation is in the meta-GGA r²SCAN, as a closed shell. That state's bonds, charges and core levels are used to choose at most three atoms, within 5.5 Å of the defect. On that structure, r²SCAN, the screened hybrid HSE06 and the GGA PBEsol give each one's binding energy as the difference of two total energies (ΔSCF), without and with a whole core hole. Its electron leaves the cell, the valence electrons relax, and the atoms and the other core electrons are held. The hole has no spin, and there is no spin–orbit coupling. Such an energy holds a constant of the PAW file, so only its shift is given, from a reference in the same supercell. Our own code aligns each cell with the perfect one by its far atoms' core levels, and takes out the potential of a charged defect's images, as Kumagai and Oba's point charges (Phys. Rev. B 89, 195205) in the crystal's calculated static permittivity. Bader charges are from critic2, with the smooth valence density summed in the whole density's basins, so they can differ from all-electron ones. The warm-ups start from neutral atoms' density, which in a charged cell draws a harmless warning from VASP's mixer (BRMIX).", "definitions": "A positive shift is to a higher binding energy. It's that between two peaks of one sample, with one Fermi level, in the limit of few defects. A defect that moves the Fermi level also moves all the peaks together, which isn't counted. A charged defect's own potential is counted, with no screening by free carriers or by a nearby defect of the other sign. The initial-state part is from the Kohn–Sham core level in the ground state, and the screening part is the rest, which is negative where the electrons screen the hole better than at the reference. The final state is the one that an SCF with a closed shell reached, and there are no satellites, widths or intensities. Few atoms lie beside a dilute defect, so a shift doesn't show that its peak could be seen. A small v is a vacancy.", "lab_check": "This method missed its lab check, whose mark was a mean miss of 25%. On 36 shifts of a host's atom with one or two known bonds changed, r²SCAN's mean miss was 0.63 eV, or 56% of the measured shifts' mean size (59% in HSE06 and 52% in PBEsol). Of the 34 that were measured at 0.3 eV or more, it gave 33 the right sign and 1 almost no shift, but it gave the smaller shift of Si–H in silicon the wrong sign. All are lines of O, C, Si, Ge or As, so no metal's line was checked, and none was measured at a lone defect in a bulk crystal. They are of the same bond at a surface, at an interface or in a film, where its strain, screening and charge differ. Our shift was too large in 13 of the 14 where our defect was charged (mostly O–H), and too small in 15 of the 22 where it was neutral. On 6 shifts between two forms of a guest, mostly in heavily doped or implanted samples, r²SCAN's mean miss was 2.55 eV (89%), with every sign right. Most of that miss is from two shifts in SiO₂ between forms of opposite charge, which it made about 2.5 times too large.", "known_error": "In our tests in r²SCAN, a cell about twice as large moved 35 shifts at 16 charged defects by a mean 0.02 eV (1.5% of their mean size) and at most 0.08, and 12 shifts at 6 neutral ones by a mean 0.04 eV (6%) and at most 0.15, at a deep defect in silicon. A cutoff of 600 eV with harder PAW files for the light elements moved 20 shifts by a mean 0.01 eV (0.7%). Like atoms' core levels in the perfect cells differ by up to 0.04 eV, and mostly by under 0.01, so a shift of under 0.1 eV means little. Searching 61 defects again, with three times the random moves, found a lower state at 7 of their 183 stable charges (4%).", "notes": ["In our tests on a few gas molecules, the frozen core of this PAW file for Al put two Al 2p shifts a mean 0.15 eV (12%) off all-electron ΔSCF's in PySCF."], "lines": [{"line": "Al 2p", "atom": "Al1", "which": "the defect's own Al", "neighbours_in_r²SCAN": "6 O at 1.88 to 2.16 Å", "Bader_charge_in_r²SCAN_e": 2.52, "against": "the line of Al_Hf(-1) in the same crystal", "shift_eV": {"r²SCAN": -0.42, "HSE06": -0.44, "PBEsol": -0.39}, "agreement_between_methods": "The three methods agree on the sign. They span 0.05 eV, or 12% of their mean size.", "parts_in_r²SCAN_eV": {"initial_state": -0.45, "screening": 0.03}, "alignment_and_images_included_in_r²SCAN_eV": -0.21, "reference_sites_in_r²SCAN": [{"neighbours": "6 O at 1.89 to 2.12 Å", "Bader_charge_e": 2.52}]}, {"line": "Al 2p", "atom": "Al2", "which": "the defect's own Al", "neighbours_in_r²SCAN": "6 O at 1.90 to 2.11 Å", "Bader_charge_in_r²SCAN_e": 2.52, "against": "the line of Al_Hf(-1) in the same crystal", "shift_eV": {"r²SCAN": -0.21, "HSE06": -0.22, "PBEsol": -0.2}, "agreement_between_methods": "The three methods agree on the sign. They span 0.02 eV, or 10% of their mean size.", "parts_in_r²SCAN_eV": {"initial_state": -0.23, "screening": 0.02}, "alignment_and_images_included_in_r²SCAN_eV": -0.21, "reference_sites_in_r²SCAN": [{"neighbours": "6 O at 1.89 to 2.12 Å", "Bader_charge_e": 2.52}]}, {"line": "O 1s", "atom": "O3", "which": "the O whose bonds the defect changes most, or one of several such, which is on or near a site of its own, 1.9 Å from the nearest part of the defect", "neighbours_in_r²SCAN": "1 Al at 1.88 Å, 1 Zr at 2.03 Å and 1 Hf at 2.15 Å", "Bader_charge_in_r²SCAN_e": -1.38, "against": "the line of O on the same kind of site in the perfect crystal", "shift_eV": {"r²SCAN": -1.04, "HSE06": -1.13, "PBEsol": -1.0}, "shift_from_the_mean_line_of_all_its_sites_eV": {"r²SCAN": -0.83, "HSE06": -0.9, "PBEsol": -0.78}, "agreement_between_methods": "The three methods agree on the sign. They span 0.13 eV, or 12% of their mean size.", "parts_in_r²SCAN_eV": {"initial_state": -1.17, "screening": 0.13}, "alignment_and_images_included_in_r²SCAN_eV": -0.43, "reference_sites_in_r²SCAN": [{"is_this_atom's": true, "share": 0.25, "neighbours": "2 Hf at 2.12 to 2.24 Å and 2 Zr at 2.15 to 2.26 Å", "Bader_charge_e": -1.34, "shift_from_the_mean_eV": 0.21}, {"share": 0.25, "neighbours": "2 Hf at 2.13 to 2.25 Å and 2 Zr at 2.13 to 2.26 Å", "Bader_charge_e": -1.34, "shift_from_the_mean_eV": 0.23}, {"share": 0.25, "neighbours": "2 Hf at 2.04 to 2.13 Å and 1 Zr at 2.17 Å", "Bader_charge_e": -1.32, "shift_from_the_mean_eV": -0.22}, {"share": 0.25, "neighbours": "2 Zr at 2.04 to 2.16 Å and 1 Hf at 2.13 Å", "Bader_charge_e": -1.32, "shift_from_the_mean_eV": -0.22}]}], "structure_in_r²SCAN": {"shape": "One Al lies on a 7-fold site of Hf, with 6 O at 1.88 to 2.16 Å. One Al lies on a 7-fold site of Zr, with 6 O at 1.90 to 2.11 Å. Those two atoms are 4.25 Å apart.", "largest_force_eV_per_Å": 0.03, "triplet_above_the_closed_shell_at_this_structure_and_k_point_eV": 4.58, "nearest_and_most_shifted_atoms": {"columns": "atom, x, y and z (Å from the defect's middle), Bader charge (e), and initial-state shift (eV; Al 2p, Hf 4f, O 1s and Zr 3d) from its own site in the perfect crystal, or for one of the defect's own atoms from its reference", "rows": ["Al1 1.684 -0.022 -1.295 +2.52 -0.45", "Al2 -1.684 0.022 1.295 +2.52 -0.23", "O3 0.420 -1.189 -0.536 -1.38 -1.17", "O4 2.022 0.874 0.347 -1.41 -0.42", "O5 -0.674 1.425 0.500 -1.42 -0.51", "O6 -2.074 0.926 2.927 -1.42 -0.42", "O7 0.616 1.371 -2.090 -1.43 -0.42", "O8 3.186 0.935 -2.107 -1.40 -0.39", "O9 -3.241 0.912 0.454 -1.39 -0.41", "O10 -0.234 -1.000 2.176 -1.43 -0.47", "O11 -2.351 -1.283 -0.062 -1.43 -0.70", "O12 2.400 -1.347 -2.617 -1.43 -0.55", "O13 -2.789 -1.391 2.410 -1.38 -0.35", "O14 2.870 -1.408 -0.135 -1.35 -0.56", "O15 -0.345 -1.306 -2.898 -1.27 -0.86", "Hf16 -3.827 -0.068 3.682 +2.65 -0.24", "Zr17 1.139 -2.325 0.991 +2.66 -0.53", "Hf18 -1.160 -2.371 -1.381 +2.65 -0.65"]}, "references": {"Al_Hf(-1)": "One Al lies on a 7-fold site of Hf, with 6 O at 1.89 to 2.12 Å."}, "primitive_cell_Å": ["0.0000 5.0511 0.0000", "-0.0077 0.0000 5.0781", "5.2654 0.0000 -0.0080"], "supercell_matrix": [[-2, 1, -1], [1, -2, -1], [-1, -2, 1]], "nearest_image_Å": 12.5}, "run_times": ["r²SCAN relaxation in VASP, with core levels and a triplet's single point, 2 runs (144 atoms): 948 to 996 s each on 16 vCPUs (AMD EPYC).", "r²SCAN relaxation of the perfect cell in VASP, with core levels (144 atoms): 748 s on 16 vCPUs (AMD EPYC).", "r²SCAN single point in VASP, and its Bader charges in critic2, 3 runs (144 atoms): 192 to 247 s each on 16 vCPUs (AMD EPYC, Intel Xeon).", "r²SCAN single points without a core hole and with each, in VASP, from a semilocal warm-up, 3 runs (144 atoms): 366 to 1,071 s each on 16 vCPUs (AMD EPYC, Intel Xeon).", "HSE06 single point without a core hole, in VASP, from a semilocal warm-up, 3 runs (144 atoms): 1,276 to 1,790 s each on 16 vCPUs (AMD EPYC).", "HSE06 single point with a core hole, in VASP, from a semilocal warm-up, 8 runs (144 atoms): 953 to 1,918 s each on 16 vCPUs (AMD EPYC, Intel Xeon).", "PBEsol single points without a core hole and with each, in VASP, from a semilocal warm-up, 3 runs (144 atoms): 247 to 459 s each on 16 vCPUs (AMD EPYC).", "PBEsol single point without a core hole, in VASP, from a semilocal warm-up (144 atoms): 122 s on 16 vCPUs (AMD EPYC)."]}